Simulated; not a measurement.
{"formula": "NaVMoO6", "space_group": "Cm", "property": "orbital make-up of the electronic states", "method": {"name": "r²SCAN, with Löwdin's projections of the states", "program": "our DFT code", "known_error": "In our tests on 61 crystals, our DFT code and VASP agreed within 0.05 eV on a centre and 1 point on a share nine times in ten, but another choice of orbitals often changes a share by 10 to 60% of itself, and typically moves a centre by 0.1 eV, or by 0.3 for an early metal's d and 0.7 for a metal's p."}, "notes": ["Our DFT code projects the states on free atoms' orbitals, made orthogonal by Löwdin's method, and our own script averages over energy, so counts and shares are approximate.", "A shell's centre is the mean energy of the middle 80% of its filled states, over all its element's atoms, and its marks are the means around their 10% and 90% points. Its count includes its share of the bonds, so a formally empty shell has one too.", "What a shell has below the lowest energy that is counted, as in the 2s bands of N, O and F, is left out, so its count can be short.", "Energies are from the valence-band top, and states are counted down to −12 eV. A shell may have gaps between its marks, so its centre is a mean and needn't be a level. Weight in a distant band can pull a mark far out, and the centre too.", "The shares of the highest filled and the lowest empty state are means over any states that are degenerate with them. Those within 0.3 eV can differ, since a flatter band nearby can outweigh that state.", "The rest of the states lies in shells that aren't named, such as most elements' outer s, or in no orbital, as between the atoms. Most metals' empty p shells aren't projected on, so their neighbours' counts and shares take in part of that weight.", "The remaining notes are on the crystal's structure and ground state.", "In a chromate or an alkali metal's vanadate, the gap in r²SCAN can be too wide, as four were by 15 to 23% in our tests."], "caution": "The crystal's structure or ground state is in some doubt; see the notes after the results.", "values": {"filled_shells": {"V 3d": {"electrons_per_atom": 2.9, "centre_eV": -2.72, "lower_mark_eV": -4.4, "upper_mark_eV": -1.4}, "Mo 4d": {"electrons_per_atom": 3.3, "centre_eV": -4.12, "lower_mark_eV": -5.7, "upper_mark_eV": -2.4}, "O 2p": {"electrons_per_atom": 4.7, "centre_eV": -2.14, "lower_mark_eV": -4.6, "upper_mark_eV": -0.4}}, "shares_within_0.3_eV_of_the_valence_band_top_percent": {"O 2p": 98, "V 3d": 1, "the rest": 1}, "shares_within_0.3_eV_of_the_conduction_band_bottom_percent": {"Mo 4d": 46, "O 2p": 27, "V 3d": 22, "the rest": 5}, "shares_of_the_highest_filled_state_percent": {"O 2p": 98, "the rest": 1}, "shares_of_the_lowest_empty_state_percent": {"Mo 4d": 49, "O 2p": 23, "V 3d": 20, "the rest": 7}}, "structure": {"cell": {"a": 9.442, "b": 3.645, "c": 7.236, "beta": 111.58}, "sites": [["Na", "2a", 0, 0, 0], ["V", "2a", 0.1964, 0, 0.6661], ["Mo", "2a", 0.8253, 0, 0.3858], ["O", "2a", 0.0303, 0, 0.6964], ["O", "2a", 0.3187, 0, 0.4658], ["O", "2a", 0.3257, 0, 0.8871], ["O", "2a", 0.6753, 0, 0.1629], ["O", "2a", 0.707, 0, 0.5875], ["O", "2a", 0.9815, 0, 0.3162]], "relaxed_in": "r²SCAN", "starting_structure": "a calculated one from the Materials Project"}, "ground_state": {"method": "r²SCAN", "program": "our DFT code", "energy_above_hull_meV_per_atom": 9, "magnetic_order": "none"}, "notes_on_the_results": {"notes": ["The remaining notes are on the crystal's structure and ground state.", "The crystal lies 9 meV per atom above another structure of this formula, one from our own calculations in space group P-1."]}, "run_times": {"this_property": ["Our DFT code, r²SCAN single point with density of states (9 atoms, 256 k-points, 2,601-point k-mesh for the density of states): 22 s on 16 vCPUs (AMD EPYC)."]}}